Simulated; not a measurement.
{"formula": "Na3Tl3FeO8", "space_group": "C2/m", "property": "refractive index and optical absorption", "method": {"name": "r²SCAN by independent particles, moved to HSE06's gap, without excitons, local fields, phonons or spin–orbit coupling", "program": "dft", "known_error": "We have no test on magnets, and in our tests on 54 other crystals with direct gaps over 1.2 eV, it missed the refractive index measured below the gap by 3% on average."}, "notes": ["The onsets share the error of HSE06's gap. In our tests on 44 magnetic insulators of 3d metals, HSE06 missed the measured gap, mostly an edge of absorption, by 0.7 eV on average, and was usually too wide.", "The remaining notes are on the crystal's structure and ground state.", "r²SCAN can choose the wrong magnetic order, or give one to a crystal that really has none."], "caution": "Some of these results are doubtful; see the notes after them.", "structure": {"cell": {"a": 11.532, "b": 6.506, "c": 6.606, "beta": 124.2}, "sites": [["Na", "2a", 0, 0, 0], ["Na", "4e", 0.25, 0.25, 0], ["Tl", "2d", 0, 0.5, 0.5], ["Tl", "4f", 0.25, 0.25, 0.5], ["Fe", "2c", 0, 0, 0.5], ["O", "4i", 0.2352, 0, 0.7102], ["O", "4i", 0.2646, 0, 0.2743], ["O", "8j", 0.0008, 0.2041, 0.3024]], "relaxed_in": "r²SCAN", "starting_structure": "a calculated one from the Alexandria database"}, "values": {"refractive_index_at_long_wavelengths": 2.16, "electronic_permittivity": 4.66, "refractive_index_at_589_nm": 2.29, "refractive_index_at_589_nm_by_polarisation": {"at 53° from c": 2.05, "at 19° from a": 2.32, "along b": 2.48}, "birefringence_at_long_wavelengths": 0.35, "birefringence_at_589_nm": 0.431, "abbe_number": null, "onset_of_direct_absorption_at_1_per_μm_eV": 2.85, "onset_above_band_gap_eV": 0.85, "onset_of_direct_absorption_at_10_per_μm_eV": 3.49, "direct_absorption_at_589_nm_per_μm": 0, "efficiency_of_an_ideal_solar_cell_0.5_μm_thick_by_direct_absorption_percent": 4.9}, "ground_state": {"method": "r²SCAN", "program": "dft", "energy_above_hull_meV_per_atom": 47, "magnetic_order": "antiferromagnetic", "kind_of_order_is_decided_in_this_method": false}, "notes_on_the_results": {"notes": ["Every transition is moved up by 1.32 eV, which makes the least direct gap 1.99 eV, as in HSE06. That is also its band gap.", "The transition across r²SCAN's least direct gap is forbidden or nearly so: its Kane energy 2|p|²/m is under 0.01 eV. The first transition at that point whose mean Kane energy is 1 eV or more lies 1.66 eV higher.", "Direct absorption that is under 1 per μm, but can still matter in a thick piece, begins at the least direct gap of 1.99 eV.", "Some polarisation reaches 1 per μm at 2.83 eV, and at 3.14 eV all of them do, a spread of 0.31 eV. The first polarisation lies along a and the last at 21° from c, 78° apart.", "Up to 9 eV, the mean ε₂, smoothed by 0.1 eV, has peaks of 4.6 at 4.2 eV, 4.9 at 4.7 eV, 5.1 at 5.6 eV and 3.8 at 6.9 eV.", "The mean index rises by 0.1341 from 656 to 486 nm, for an Abbe number of 9.6, which doesn't count, since the crystal absorbs at or near those wavelengths.", "Sunlight (AM1.5G) offers 14.7 mA/cm² above the band gap of 1.99 eV, of which a film 500 nm thick on a mirror, with no reflection at its front, absorbs 3.2. With only the radiative loss of a perfect absorber with that gap, a film's efficiency would be 4.9%. That is as uncertain as the absorption near the edge.", "The shift exceeds the gap that it corrects, so the strength of the absorption near the edge is uncertain. Where that absorption is strong, the index is uncertain too, even at long wavelengths. In a magnet one shift for all transitions is crude, and those within an ion's own shell, which colour many such crystals, are missing. If p, d or f levels of Tl form a band edge, spin–orbit coupling mixes them, which can brighten a weak or forbidden transition, though not one that parity forbids, and can shrink the spread between polarisations.", "The remaining notes are on the crystal's structure and ground state.", "The magnetic order is undecided, since the lowest states are too close to rank with confidence.", "The gap depends on the order: in r²SCAN and on the same k-points, another state, with a net moment of 4.0 μB per formula unit, has a gap that is 0.10 eV narrower.", "Without a U, the gap in r²SCAN of a compound with moments on an open d shell can be several times too narrow."]}, "run_times": {"this_property": ["HSE06 single point with band energies (30 atoms, 24 k-points, bands at 3 k-points, spin-polarised): 40 s on 16 vCPUs (AMD EPYC).", "r²SCAN single point with independent-particle optics (30 atoms, 108 k-points, 229 bands, k·p interpolation between the k-points, spin-polarised): 86 s on 16 vCPUs (AMD EPYC).", "r²SCAN single point with independent-particle optics (30 atoms, 108 k-points, 1 k-point for the optics, 49 empty bands, spin-polarised): 49 s on 16 vCPUs (Intel Xeon).", "Together these used 47 vCPU-minutes."]}}